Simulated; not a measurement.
{"formula": "MgFe2Pd8", "space_group": "C2/m", "property": "electric field gradients and quadrupole couplings", "method": {"name": "r²SCAN", "program": "our DFT code", "known_error": "In our tests on 74 crystals, none a known magnet or with a U, 83 quadrupole couplings lay typically 10% from the measured ones, but small ones can be far off, and in four salts with nearly degenerate d orbitals Fe's Mössbauer splittings were mostly 1.6 to 3 times too large."}, "notes": ["The gradients are for atoms at rest. Vzz is the tensor's principal value of largest size. A coupling is the size of eQVzz/h, for the isotope's tabulated quadrupole moment Q (Stone, IAEA, INDC(NDS)-0833, 2021). A site's number counts its element's sites in the structure's order.", "The gradients are those of the magnetic state, whose order, uneven filling of the orbitals or slight distortion can give a site a gradient or an asymmetry that the structure's symmetry forbids. Where it makes a site's atoms differ, the largest is given. An NQR line leaves out the hyperfine field of that order, which would split it.", "The remaining notes are on the crystal's structure and ground state.", "r²SCAN puts the magnetic metals Cr, Fe and Co too low in energy beside many of their compounds, so one that has been made can seem unstable, most of all where that element is among its competing phases.", "r²SCAN can give a metal moments that are too large, or that the real one lacks, and can choose the wrong order."], "caution": "Some of these results are doubtful; see the notes after them.", "structure": {"cell": {"a": 13.761, "b": 3.967, "c": 6.173, "beta": 106.55}, "sites": [["Mg", "2a", 0, 0, 0], ["Fe", "4i", 0.276, 0, 0.3479], ["Pd", "4i", 0.1011, 0, 0.4655], ["Pd", "4i", 0.1809, 0, 0.9208], ["Pd", "4i", 0.3536, 0, 0.7949], ["Pd", "4i", 0.4551, 0, 0.2726]], "relaxed_in": "r²SCAN", "starting_structure": "a calculated one from the Alexandria database"}, "values": {"sites": {"Mg": {"Vzz_1e21_V_per_m2": -0.49, "asymmetry": 0.25, "Vzz_axis": "towards a neighbouring Pd", "isotope": "25Mg", "quadrupole_coupling_size_MHz": 2.34, "highest_NQR_line_MHz": 0.695}, "Fe": {"Vzz_1e21_V_per_m2": -1.65, "asymmetry": 0.91}, "Pd1": {"Vzz_1e21_V_per_m2": 3.17, "asymmetry": 0.02, "isotope": "105Pd", "quadrupole_coupling_size_MHz": 50.6, "highest_NQR_line_MHz": 15.2}, "Pd2": {"Vzz_1e21_V_per_m2": 3.07, "asymmetry": 0.31, "isotope": "105Pd", "quadrupole_coupling_size_MHz": 49.0, "highest_NQR_line_MHz": 14.4}, "Pd3": {"Vzz_1e21_V_per_m2": -4.59, "asymmetry": 0.89, "isotope": "105Pd", "quadrupole_coupling_size_MHz": 73.3, "highest_NQR_line_MHz": 19.7}, "Pd4": {"Vzz_1e21_V_per_m2": 3.07, "asymmetry": 0.61, "isotope": "105Pd", "quadrupole_coupling_size_MHz": 49.0, "highest_NQR_line_MHz": 13.8}}}, "ground_state": {"method": "r²SCAN", "program": "our DFT code", "energy_above_hull_meV_per_atom": 10, "magnetic_order": "ferromagnetic"}, "notes_on_the_results": {"notes": ["The gradient at Pd1, Pd2, Pd3 and Pd4 is what is left of large parts that cancel. In our repeats of gradients over 0.3 × 10²¹ V/m² that passed our other checks, our DFT code's and VASP's sizes differed by over a quarter at 3 of 36 sites of Pd and 12 of 55 of Pt.", "At Fe, Pd1, Pd2, Pd3 and Pd4, a coarser mesh of k-points may change the gradient by up to a quarter, or by 0.04 × 10²¹ V/m² where it is small.", "Where the asymmetry is near 1, Vzz's sign and axis say little."]}, "run_times": {"this_property": ["Our DFT code, r²SCAN single point with electric field gradients, 2 runs (11 atoms, spin-polarised): 68 s (600 k-points) and 2.2 min (1,280 k-points) on 16 vCPUs (AMD EPYC)."]}}